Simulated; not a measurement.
{"material": "amorphous Zn₀.₇Ti₀.₃O₁.₃ on GaN", "family": "amorphous insulators on GaN and silicon carbide", "design": {"channel": "GaN", "host": "Zn", "guest": "Ti", "share": 0.3, "nitrogen": 0}, "what": "one periodic stack of amorphous Zn₀.₇Ti₀.₃O₁.₃ and GaN(0001), with two interfaces", "formula": "Ga120Ti17Zn40H18N120O83", "method": "Quenched from the melt with the learned potential PET-MAD, and partly relaxed in r²SCAN with the channel's inner planes held. The barriers use this stack's line-up, HSE06 edges for the channel, and dielectric-dependent PBE0 edges for the vibrating glass. The channel is two mirrored halves, whose backs are capped with hydrogen and face each other across a gap.", "check_against_measurements": {"summary": "Barriers for holes were compared with 18 photoemission values from three groups, mostly of simple oxides on GaN. A change of insulator within one group's values was 0.63 eV off, against 1.03 eV for predicting no change, but among the metal oxides alone it was hardly better than predicting no change. Barriers for electrons failed the same check (1.6 eV off, no better than no change), and oxynitrides, the interface's own dipole and the other properties are unchecked.", "properties": {"barrier for holes": {"bar": "missed, with an error in a change of 0.63 eV, where 0.5 was allowed and predicting no change gives 1.03", "least_change_taken_as_resolved": "0.65 eV"}}, "failed": {"barrier for electrons": "an error in a change of 1.63 eV, against a bar of 0.50 and 1.60 for predicting no change"}}, "known_limit": "Against 12 measured cases on GaN and SiC, ten of this method's conduction edges were within about 0.8 eV, as often high as low. MgO's was about 3 eV too low, and that of an oxide of Al and Ti 1.5 eV too high. So a change in the barrier for electrons between insulators was no better than predicting none.", "caveats": ["By our own rule, a cell is partly crystallised if its cations' strongest Bragg peak is over half a perfect crystal's. Glassy ones have 0.15 to 0.4 of it, and some lie between.", "The hybrid's gaps of these glasses can miss those of real films by about 2 eV either way. Silica's is 9.9 eV against a measured 8.9 (Afanas'ev and Stesmans, 2000), and MgO's barriers on GaN are 2.3 eV for holes and 0.1 for electrons, against a measured 1.2 and 2.8 (Supardan and colleagues, 2019)."], "against_photoemission": "This very pair wasn't compared. In the check's ZnO on GaN, the barrier for holes is 0.71 eV below one group's measured value. This design may miss by another amount.", "quench_ps": 13.8, "partly_crystallised": false, "strongest_bragg_peak_of_the_cations": 0.258, "barriers_ev": {"electrons": 0.354, "holes": 0.92}, "r2scan_gap_at_one_k_point_ev": 2.405, "largest_force_left_ev_angstrom": 0.112, "structure_from_learned_potential": {"lattice_angstrom": [[9.567, 5.524, 0.0], [-9.567, 5.524, 0.0], [0.0, 0.0, 48.217]], "sites_fractional": [["Ga", 0.0023, 0.5011, 0.5825], ["Ga", 0.1666, 0.8369, 0.5814], ["Ga", 0.9977, 0.9958, 0.5802], ["Ga", 0.1668, 0.3316, 0.5812], ["Ga", 0.3346, 0.6676, 0.5821], ["Ga", 0.3384, 0.1711, 0.5828], ["Ga", 0.4968, 0.4989, 0.5824], ["Ga", 0.6692, 0.8375, 0.5809], ["Ga", 0.4983, 0.9996, 0.5827], ["Ga", 0.6672, 0.3351, 0.5826], ["Ga", 0.8319, 0.667, 0.5826], ["Ga", 0.8381, 0.17, 0.5799], ["N", 0.1687, 0.6693, 0.5693], ["N", 0.336, 0.0038, 0.5686], ["N", 0.1677, 0.1638, 0.5687], ["N", 0.3326, 0.5007, 0.5687], ["N", 0.4999, 0.8348, 0.5688], ["N", 0.5024, 0.3366, 0.5688], ["N", 0.6642, 0.6662, 0.569], ["N", 0.8348, 0.0015, 0.5674], ["N", 0.6662, 0.167, 0.5694], ["N", 0.8342, 0.5013, 0.5695], ["N", 0.9975, 0.8297, 0.568], ["N", 0.0036, 0.3363, 0.5677], ["Ga", 0.1669, 0.6669, 0.5285], ["Ga", 0.334, 0.0009, 0.5283], ["Ga", 0.1672, 0.1662, 0.5282], ["Ga", 0.3335, 0.5003, 0.5281], ["Ga", 0.4998, 0.8337, 0.5282], ["Ga", 0.5003, 0.3337, 0.5283], ["Ga", 0.6663, 0.6662, 0.5284], ["Ga", 0.8335, 0.0001, 0.5274], ["Ga", 0.666, 0.1666, 0.5284], ["Ga", 0.8335, 0.5002, 0.5286], ["Ga", 0.9995, 0.8323, 0.5278], ["Ga", 0.0009, 0.3342, 0.5277], ["N", 0.0, 0.5, 0.5148], ["N", 0.1667, 0.8333, 0.5148], ["N", 0.0, 0.0, 0.5148], ["N", 0.1667, 0.3333, 0.5148], ["N", 0.3333, 0.6667, 0.5148], ["N", 0.3333, 0.1667, 0.5148], ["N", 0.5, 0.5, 0.5148], ["N", 0.6667, 0.8333, 0.5148], ["N", 0.5, 0.0, 0.5148], ["N", 0.6667, 0.3333, 0.5148], ["N", 0.8333, 0.6667, 0.5148], ["N", 0.8333, 0.1667, 0.5148], ["Ga", 0.0, 0.5, 0.4742], ["Ga", 0.1667, 0.8333, 0.4742], ["Ga", 0.0, 0.0, 0.4742], ["Ga", 0.1667, 0.3333, 0.4742], ["Ga", 0.3333, 0.6667, 0.4742], ["Ga", 0.3333, 0.1667, 0.4742], ["Ga", 0.5, 0.5, 0.4742], ["Ga", 0.6667, 0.8333, 0.4742], ["Ga", 0.5, 0.0, 0.4742], ["Ga", 0.6667, 0.3333, 0.4742], ["Ga", 0.8333, 0.6667, 0.4742], ["Ga", 0.8333, 0.1667, 0.4742], ["N", 0.1667, 0.6667, 0.4609], ["N", 0.3333, 1.0, 0.4609], ["N", 0.1667, 0.1667, 0.4609], ["N", 0.3333, 0.5, 0.4609], ["N", 0.5, 0.8333, 0.4609], ["N", 0.5, 0.3333, 0.4609], ["N", 0.6667, 0.6667, 0.4609], ["N", 0.8333, 1.0, 0.4609], ["N", 0.6667, 0.1667, 0.4609], ["N", 0.8333, 0.5, 0.4609], ["N", 0.0, 0.8333, 0.4609], ["N", 1.0, 0.3333, 0.4609], ["Ga", 0.1667, 0.6667, 0.4203], ["Ga", 0.3333, 1.0, 0.4203], ["Ga", 0.1667, 0.1667, 0.4203], ["Ga", 0.3333, 0.5, 0.4203], ["Ga", 0.5, 0.8333, 0.4203], ["Ga", 0.5, 0.3333, 0.4203], ["Ga", 0.6667, 0.6667, 0.4203], ["Ga", 0.8333, 1.0, 0.4203], ["Ga", 0.6667, 0.1667, 0.4203], ["Ga", 0.8333, 0.5, 0.4203], ["Ga", 0.0, 0.8333, 0.4203], ["Ga", 1.0, 0.3333, 0.4203], ["N", 0.0, 0.5, 0.407], ["N", 0.1667, 0.8333, 0.407], ["N", 0.0, 0.0, 0.407], ["N", 0.1667, 0.3333, 0.407], ["N", 0.3333, 0.6667, 0.407], ["N", 0.3333, 0.1667, 0.407], ["N", 0.5, 0.5, 0.407], ["N", 0.6667, 0.8333, 0.407], ["N", 0.5, 0.0, 0.407], ["N", 0.6667, 0.3333, 0.407], ["N", 0.8333, 0.6667, 0.407], ["N", 0.8333, 0.1667, 0.407], ["Ga", 0.0, 0.5, 0.3664], ["Ga", 0.1667, 0.8333, 0.3664], ["Ga", 0.0, 0.0, 0.3664], ["Ga", 0.1667, 0.3333, 0.3664], ["Ga", 0.3333, 0.6667, 0.3664], ["Ga", 0.3333, 0.1667, 0.3664], ["Ga", 0.5, 0.5, 0.3664], ["Ga", 0.6667, 0.8333, 0.3664], ["Ga", 0.5, 0.0, 0.3664], ["Ga", 0.6667, 0.3333, 0.3664], ["Ga", 0.8333, 0.6667, 0.3664], ["Ga", 0.8333, 0.1667, 0.3664], ["N", 0.1667, 0.6667, 0.3532], ["N", 0.3333, 1.0, 0.3532], ["N", 0.1667, 0.1667, 0.3532], ["N", 0.3333, 0.5, 0.3532], ["N", 0.5, 0.8333, 0.3532], ["N", 0.5, 0.3333, 0.3532], ["N", 0.6667, 0.6667, 0.3532], ["N", 0.8333, 1.0, 0.3532], ["N", 0.6667, 0.1667, 0.3532], ["N", 0.8333, 0.5, 0.3532], ["N", 0.0, 0.8333, 0.3532], ["N", 1.0, 0.3333, 0.3532], ["H", 0.3333, 1.0, 0.332], ["H", 0.1667, 0.1667, 0.332], ["H", 0.3333, 0.5, 0.332], ["H", 0.5, 0.8333, 0.332], ["H", 0.6667, 0.6667, 0.332], ["H", 0.6667, 0.1667, 0.332], ["H", 0.8333, 0.5, 0.332], ["H", 0.0, 0.8333, 0.332], ["H", 1.0, 0.3333, 0.332], ["Ga", 0.003, 0.5035, 0.9974], ["Ga", 0.1705, 0.837, 0.0011], ["Ga", 0.0032, 0.0022, 0.0005], ["Ga", 0.169, 0.3333, 0.0003], ["Ga", 0.333, 0.6641, 0.9993], ["Ga", 0.3341, 0.1677, 0.0003], ["Ga", 0.5022, 0.5003, 0.0018], ["Ga", 0.6677, 0.8359, 0.0031], ["Ga", 0.499, 0.0032, 0.0018], ["Ga", 0.6719, 0.3383, 0.9977], ["Ga", 0.8332, 0.6671, 0.001], ["Ga", 0.8305, 0.1675, 0.9979], ["N", 0.1694, 0.6678, 0.0127], ["N", 0.3333, 0.0029, 0.0147], ["N", 0.1683, 0.1679, 0.014], ["N", 0.3348, 0.5008, 0.0136], ["N", 0.4976, 0.8329, 0.0133], ["N", 0.503, 0.3338, 0.0126], ["N", 0.6673, 0.6674, 0.0144], ["N", 0.8363, 0.0039, 0.0131], ["N", 0.6676, 0.1705, 0.0132], ["N", 0.8368, 0.5023, 0.0127], ["N", 0.0005, 0.8338, 0.0133], ["N", 0.0005, 0.3344, 0.0115], ["Ga", 0.1667, 0.6662, 0.0534], ["Ga", 0.3332, 0.0005, 0.0544], ["Ga", 0.1672, 0.1669, 0.0541], ["Ga", 0.3333, 0.5003, 0.054], ["Ga", 0.4988, 0.8329, 0.054], ["Ga", 0.501, 0.3328, 0.0535], ["Ga", 0.667, 0.6665, 0.0546], ["Ga", 0.8346, 0.0018, 0.0538], ["Ga", 0.6675, 0.1679, 0.0534], ["Ga", 0.8339, 0.4997, 0.0533], ["Ga", 0.0001, 0.8335, 0.0539], ["Ga", 0.9997, 0.3336, 0.0528], ["N", 0.0, 0.5, 0.0671], ["N", 0.1667, 0.8333, 0.0671], ["N", 0.0, 0.0, 0.0671], ["N", 0.1667, 0.3333, 0.0671], ["N", 0.3333, 0.6667, 0.0671], ["N", 0.3333, 0.1667, 0.0671], ["N", 0.5, 0.5, 0.0671], ["N", 0.6667, 0.8333, 0.0671], ["N", 0.5, 0.0, 0.0671], ["N", 0.6667, 0.3333, 0.0671], ["N", 0.8333, 0.6667, 0.0671], ["N", 0.8333, 0.1667, 0.0671], ["Ga", 0.0, 0.5, 0.1077], ["Ga", 0.1667, 0.8333, 0.1077], ["Ga", 0.0, 0.0, 0.1077], ["Ga", 0.1667, 0.3333, 0.1077], ["Ga", 0.3333, 0.6667, 0.1077], ["Ga", 0.3333, 0.1667, 0.1077], ["Ga", 0.5, 0.5, 0.1077], ["Ga", 0.6667, 0.8333, 0.1077], ["Ga", 0.5, 0.0, 0.1077], ["Ga", 0.6667, 0.3333, 0.1077], ["Ga", 0.8333, 0.6667, 0.1077], ["Ga", 0.8333, 0.1667, 0.1077], ["N", 0.1667, 0.6667, 0.121], ["N", 0.3333, 1.0, 0.121], ["N", 0.1667, 0.1667, 0.121], ["N", 0.3333, 0.5, 0.121], ["N", 0.5, 0.8333, 0.121], ["N", 0.5, 0.3333, 0.121], ["N", 0.6667, 0.6667, 0.121], ["N", 0.8333, 1.0, 0.121], ["N", 0.6667, 0.1667, 0.121], ["N", 0.8333, 0.5, 0.121], ["N", 0.0, 0.8333, 0.121], ["N", 1.0, 0.3333, 0.121], ["Ga", 0.1667, 0.6667, 0.1616], ["Ga", 0.3333, 1.0, 0.1616], ["Ga", 0.1667, 0.1667, 0.1616], ["Ga", 0.3333, 0.5, 0.1616], ["Ga", 0.5, 0.8333, 0.1616], ["Ga", 0.5, 0.3333, 0.1616], ["Ga", 0.6667, 0.6667, 0.1616], ["Ga", 0.8333, 1.0, 0.1616], ["Ga", 0.6667, 0.1667, 0.1616], ["Ga", 0.8333, 0.5, 0.1616], ["Ga", 0.0, 0.8333, 0.1616], ["Ga", 1.0, 0.3333, 0.1616], ["N", 0.0, 0.5, 0.1749], ["N", 0.1667, 0.8333, 0.1749], ["N", 0.0, 0.0, 0.1749], ["N", 0.1667, 0.3333, 0.1749], ["N", 0.3333, 0.6667, 0.1749], ["N", 0.3333, 0.1667, 0.1749], ["N", 0.5, 0.5, 0.1749], ["N", 0.6667, 0.8333, 0.1749], ["N", 0.5, 0.0, 0.1749], ["N", 0.6667, 0.3333, 0.1749], ["N", 0.8333, 0.6667, 0.1749], ["N", 0.8333, 0.1667, 0.1749], ["Ga", 0.0, 0.5, 0.2155], ["Ga", 0.1667, 0.8333, 0.2155], ["Ga", 0.0, 0.0, 0.2155], ["Ga", 0.1667, 0.3333, 0.2155], ["Ga", 0.3333, 0.6667, 0.2155], ["Ga", 0.3333, 0.1667, 0.2155], ["Ga", 0.5, 0.5, 0.2155], ["Ga", 0.6667, 0.8333, 0.2155], ["Ga", 0.5, 0.0, 0.2155], ["Ga", 0.6667, 0.3333, 0.2155], ["Ga", 0.8333, 0.6667, 0.2155], ["Ga", 0.8333, 0.1667, 0.2155], ["N", 0.1667, 0.6667, 0.2287], ["N", 0.3333, 1.0, 0.2287], ["N", 0.1667, 0.1667, 0.2287], ["N", 0.3333, 0.5, 0.2287], ["N", 0.5, 0.8333, 0.2287], ["N", 0.5, 0.3333, 0.2287], ["N", 0.6667, 0.6667, 0.2287], ["N", 0.8333, 1.0, 0.2287], ["N", 0.6667, 0.1667, 0.2287], ["N", 0.8333, 0.5, 0.2287], ["N", 0.0, 0.8333, 0.2287], ["N", 1.0, 0.3333, 0.2287], ["H", 0.3333, 1.0, 0.2499], ["H", 0.1667, 0.1667, 0.2499], ["H", 0.3333, 0.5, 0.2499], ["H", 0.5, 0.8333, 0.2499], ["H", 0.6667, 0.6667, 0.2499], ["H", 0.6667, 0.1667, 0.2499], ["H", 0.8333, 0.5, 0.2499], ["H", 0.0, 0.8333, 0.2499], ["H", 1.0, 0.3333, 0.2499], ["O", 0.1878, 0.0304, 0.9186], ["Ti", 0.9319, 0.6285, 0.7613], ["Zn", 0.9832, 0.4692, 0.8798], ["Zn", 0.7743, 0.3233, 0.6923], ["O", 0.1755, 0.8606, 0.6191], ["O", 0.852, 0.1743, 0.6181], ["Ti", 0.7213, 0.2708, 0.7559], ["Zn", 0.0026, 0.1508, 0.6355], ["O", 0.3199, 0.2857, 0.7863], ["O", 0.7942, 0.8131, 0.9169], ["O", 0.3337, 0.8429, 0.9205], ["O", 0.1241, 0.7039, 0.7638], ["O", 0.1947, 0.4884, 0.7268], ["O", 0.034, 0.6813, 0.7112], ["O", 0.8484, 0.1177, 0.8306], ["Zn", 0.8196, 0.047, 0.933], ["Ti", 0.3149, 0.3439, 0.6477], ["O", 0.9897, 0.6062, 0.8541], ["O", 0.2783, 0.9014, 0.8708], ["Zn", 0.1646, 0.6881, 0.9397], ["O", 0.62, 0.2605, 0.7844], ["Ti", 0.6362, 0.8116, 0.8884], ["Zn", 0.6817, 0.0224, 0.6361], ["O", 0.9606, 0.4464, 0.6762], ["Zn", 0.9661, 0.9524, 0.8975], ["O", 0.2395, 0.4367, 0.6672], ["O", 0.6526, 0.4332, 0.8481], ["O", 0.6087, 0.6523, 0.8695], ["O", 0.4799, 1.0, 0.9639], ["O", 0.7984, 0.1552, 0.9605], ["O", 0.3711, 0.301, 0.7262], ["O", 0.1098, 0.2185, 0.7534], ["O", 0.8172, 0.377, 0.9007], ["O", 0.2956, 0.3571, 0.9154], ["O", 0.0303, 0.9239, 0.8625], ["Ti", 0.4845, 0.6755, 0.7907], ["O", 0.6033, 0.9406, 0.6995], ["Ti", 0.9944, 0.6374, 0.6763], ["Zn", 0.3111, 0.8261, 0.6364], ["Zn", 0.2256, 0.5498, 0.8343], ["O", 0.3534, 0.1861, 0.6214], ["Zn", 0.666, 0.3072, 0.875], ["Zn", 0.6396, 0.1701, 0.9444], ["Zn", 0.723, 0.7746, 0.747], ["O", 0.353, 0.4255, 0.8436], ["Zn", 0.4421, 0.1934, 0.799], ["O", 0.4738, 0.3872, 0.6702], ["O", 0.8657, 0.7342, 0.7434], ["Zn", 0.5168, 0.6789, 0.635], ["Zn", 0.837, 0.5554, 0.8314], ["O", 0.013, 0.698, 0.9165], ["Zn", 0.9239, 0.1303, 0.742], ["O", 0.3449, 0.6729, 0.6215], ["O", 0.6572, 0.827, 0.9645], ["O", 0.1764, 0.1595, 0.6612], ["Zn", 0.2326, 0.0882, 0.691], ["O", 0.32, 0.0668, 0.7692], ["Zn", 0.65, 0.5877, 0.6925], ["Ti", 0.6761, 0.701, 0.9442], ["Ti", 0.9692, 0.0519, 0.8442], ["Ti", 0.2305, 0.2601, 0.8192], ["O", 0.1737, 0.6997, 0.6637], ["O", 0.952, 0.8049, 0.6715], ["O", 0.2082, 0.3336, 0.9627], ["Ti", 0.5481, 0.5237, 0.8433], ["O", 0.5904, 0.6174, 0.811], ["Zn", 0.5099, 0.795, 0.7286], ["Zn", 0.3814, 0.4864, 0.7275], ["Zn", 0.1869, 0.6593, 0.7272], ["O", 0.4797, 0.4917, 0.6215], ["Zn", 0.0722, 0.761, 0.8788], ["Ti", 0.3289, 0.016, 0.9393], ["Zn", 0.8562, 0.4749, 0.9365], ["O", 0.9025, 0.2165, 0.706], ["O", 0.7596, 0.5081, 0.6786], ["O", 0.0238, 0.0113, 0.9622], ["Ti", 0.3667, 0.4992, 0.9417], ["O", 0.8504, 0.4472, 0.7476], ["Zn", 0.9737, 0.8573, 0.7129], ["O", 0.8275, 0.1894, 0.7672], ["Ti", 0.4427, 0.9514, 0.8882], ["Zn", 0.166, 0.5299, 0.642], ["Zn", 0.4867, 0.84, 0.944], ["Zn", 0.5113, 0.1635, 0.6422], ["Zn", 0.6936, 0.0483, 0.8536], ["O", 0.0056, 0.1263, 0.9168], ["O", 0.6206, 0.223, 0.7208], ["O", 0.5136, 0.6513, 0.9204], ["O", 0.5628, 0.6456, 0.7191], ["Zn", 0.4782, 0.0135, 0.7043], ["O", 0.4057, 0.098, 0.6796], ["Zn", 0.1808, 0.4157, 0.7671], ["O", 0.8189, 0.681, 0.9624], ["O", 0.1131, 0.2029, 0.8582], ["O", 0.6912, 0.3509, 0.9598], ["O", 0.1711, 0.3153, 0.6191], ["Zn", 0.002, 0.8222, 0.9446], ["O", 0.6766, 0.8518, 0.6192], ["O", 0.3632, 0.8461, 0.7286], ["Ti", 0.1568, 0.1637, 0.9389], ["O", 0.3359, 0.1745, 0.8319], ["O", 0.7961, 0.9481, 0.8702], ["Zn", 0.1742, 0.0198, 0.6332], ["O", 0.8102, 0.6723, 0.6211], ["O", 0.5078, 0.8418, 0.87], ["O", 0.8505, 0.0033, 0.661], ["O", 0.6638, 0.7098, 0.6619], ["O", 0.5998, 0.8191, 0.7657], ["O", 0.4924, 0.9904, 0.6223], ["O", 0.6336, 0.9474, 0.9155], ["O", 0.129, 0.3749, 0.8063], ["O", 0.8455, 0.9514, 0.7207], ["Zn", 0.2275, 0.3722, 0.88], ["O", 0.0598, 0.0884, 0.8111], ["Zn", 0.2309, 0.0271, 0.855], ["Ti", 0.8337, 0.8185, 0.6448], ["O", 0.38, 0.5421, 0.7664], ["O", 0.6665, 0.3363, 0.6215], ["Zn", 0.6536, 0.4874, 0.6411], ["O", 0.3236, 0.153, 0.9617], ["O", 0.9853, 0.976, 0.6189], ["O", 0.5144, 0.5176, 0.9626], ["O", 0.0178, 0.5288, 0.9597], ["O", 0.3327, 0.6434, 0.9597], ["O", 0.4801, 0.1086, 0.9154], ["Zn", 0.0827, 0.3862, 0.6952], ["Ti", 0.7905, 0.0351, 0.6936], ["Ti", 0.2488, 0.1724, 0.7514], ["O", 0.3634, 0.69, 0.8122], ["O", 0.1576, 0.4924, 0.8707], ["O", 0.5776, 0.1129, 0.8661], ["Zn", 0.5045, 0.2884, 0.7005], ["O", 0.0028, 0.4886, 0.6203], ["O", 0.8666, 0.605, 0.7946], ["Zn", 0.8392, 0.3324, 0.6372], ["Zn", 0.9382, 0.2318, 0.8], ["Zn", 0.2676, 0.8893, 0.7585], ["O", 0.1803, 0.8533, 0.9628], ["O", 0.6978, 0.1752, 0.6625], ["O", 0.1513, 0.0155, 0.7253]]}, "structure_after_r2scan": {"lattice_angstrom": [[9.567, 5.524, 0.0], [-9.567, 5.524, 0.0], [0.0, 0.0, 48.217]], "sites_fractional": [["Ga", 0.0006, 0.4987, 0.5828], ["Ga", 0.1654, 0.8352, 0.5814], ["Ga", 0.9964, 0.9942, 0.5805], ["Ga", 0.1661, 0.3296, 0.5815], ["Ga", 0.3335, 0.6653, 0.5823], ["Ga", 0.3374, 0.1694, 0.5829], ["Ga", 0.4961, 0.4971, 0.5828], ["Ga", 0.6678, 0.8358, 0.5809], ["Ga", 0.496, 0.9964, 0.5828], ["Ga", 0.666, 0.3329, 0.5821], ["Ga", 0.831, 0.6662, 0.5823], ["Ga", 0.8369, 0.1681, 0.5804], ["N", 0.1674, 0.6672, 0.5695], ["N", 0.3348, 0.0024, 0.5686], ["N", 0.1668, 0.1622, 0.5688], ["N", 0.3319, 0.4986, 0.5689], ["N", 0.4982, 0.8323, 0.5686], ["N", 0.5009, 0.3349, 0.5688], ["N", 0.6629, 0.6646, 0.569], ["N", 0.8341, 0.0003, 0.5675], ["N", 0.6651, 0.1644, 0.5694], ["N", 0.8336, 0.5002, 0.5694], ["N", 0.9968, 0.8288, 0.5679], ["N", 0.0028, 0.3343, 0.5679], ["Ga", 0.1668, 0.6666, 0.5286], ["Ga", 0.334, 0.0009, 0.5283], ["Ga", 0.1671, 0.1661, 0.5283], ["Ga", 0.3334, 0.5, 0.5283], ["Ga", 0.4995, 0.8334, 0.5282], ["Ga", 0.5, 0.3336, 0.5283], ["Ga", 0.666, 0.666, 0.5284], ["Ga", 0.8335, 0.0001, 0.5275], ["Ga", 0.6659, 0.1661, 0.5285], ["Ga", 0.8336, 0.5003, 0.5286], ["Ga", 0.9994, 0.8324, 0.5278], ["Ga", 0.0008, 0.3339, 0.5279], ["N", 0.0, 0.5, 0.5148], ["N", 0.1667, 0.8333, 0.5148], ["N", 0.0, 0.0, 0.5148], ["N", 0.1667, 0.3333, 0.5148], ["N", 0.3333, 0.6667, 0.5148], ["N", 0.3333, 0.1667, 0.5148], ["N", 0.5, 0.5, 0.5148], ["N", 0.6667, 0.8333, 0.5148], ["N", 0.5, 0.0, 0.5148], ["N", 0.6667, 0.3333, 0.5148], ["N", 0.8333, 0.6667, 0.5148], ["N", 0.8333, 0.1667, 0.5148], ["Ga", 0.0, 0.5, 0.4742], ["Ga", 0.1667, 0.8333, 0.4742], ["Ga", 0.0, 0.0, 0.4742], ["Ga", 0.1667, 0.3333, 0.4742], ["Ga", 0.3333, 0.6667, 0.4742], ["Ga", 0.3333, 0.1667, 0.4742], ["Ga", 0.5, 0.5, 0.4742], ["Ga", 0.6667, 0.8333, 0.4742], ["Ga", 0.5, 0.0, 0.4742], ["Ga", 0.6667, 0.3333, 0.4742], ["Ga", 0.8333, 0.6667, 0.4742], ["Ga", 0.8333, 0.1667, 0.4742], ["N", 0.1667, 0.6667, 0.4609], ["N", 0.3333, 1.0, 0.4609], ["N", 0.1667, 0.1667, 0.4609], ["N", 0.3333, 0.5, 0.4609], ["N", 0.5, 0.8333, 0.4609], ["N", 0.5, 0.3333, 0.4609], ["N", 0.6667, 0.6667, 0.4609], ["N", 0.8333, 1.0, 0.4609], ["N", 0.6667, 0.1667, 0.4609], ["N", 0.8333, 0.5, 0.4609], ["N", 0.0, 0.8333, 0.4609], ["N", 1.0, 0.3333, 0.4609], ["Ga", 0.1667, 0.6667, 0.4203], ["Ga", 0.3333, 1.0, 0.4203], ["Ga", 0.1667, 0.1667, 0.4203], ["Ga", 0.3333, 0.5, 0.4203], ["Ga", 0.5, 0.8333, 0.4203], ["Ga", 0.5, 0.3333, 0.4203], ["Ga", 0.6667, 0.6667, 0.4203], ["Ga", 0.8333, 1.0, 0.4203], ["Ga", 0.6667, 0.1667, 0.4203], ["Ga", 0.8333, 0.5, 0.4203], ["Ga", 0.0, 0.8333, 0.4203], ["Ga", 1.0, 0.3333, 0.4203], ["N", 0.0, 0.5, 0.407], ["N", 0.1667, 0.8333, 0.407], ["N", 0.0, 0.0, 0.407], ["N", 0.1667, 0.3333, 0.407], ["N", 0.3333, 0.6667, 0.407], ["N", 0.3333, 0.1667, 0.407], ["N", 0.5, 0.5, 0.407], ["N", 0.6667, 0.8333, 0.407], ["N", 0.5, 0.0, 0.407], ["N", 0.6667, 0.3333, 0.407], ["N", 0.8333, 0.6667, 0.407], ["N", 0.8333, 0.1667, 0.407], ["Ga", 0.0, 0.5, 0.3664], ["Ga", 0.1667, 0.8333, 0.3664], ["Ga", 0.0, 0.0, 0.3664], ["Ga", 0.1667, 0.3333, 0.3664], ["Ga", 0.3333, 0.6667, 0.3664], ["Ga", 0.3333, 0.1667, 0.3664], ["Ga", 0.5, 0.5, 0.3664], ["Ga", 0.6667, 0.8333, 0.3664], ["Ga", 0.5, 0.0, 0.3664], ["Ga", 0.6667, 0.3333, 0.3664], ["Ga", 0.8333, 0.6667, 0.3664], ["Ga", 0.8333, 0.1667, 0.3664], ["N", 0.1667, 0.6667, 0.3532], ["N", 0.3333, 1.0, 0.3532], ["N", 0.1667, 0.1667, 0.3532], ["N", 0.3333, 0.5, 0.3532], ["N", 0.5, 0.8333, 0.3532], ["N", 0.5, 0.3333, 0.3532], ["N", 0.6667, 0.6667, 0.3532], ["N", 0.8333, 1.0, 0.3532], ["N", 0.6667, 0.1667, 0.3532], ["N", 0.8333, 0.5, 0.3532], ["N", 0.0, 0.8333, 0.3532], ["N", 1.0, 0.3333, 0.3532], ["H", 0.3333, 1.0, 0.332], ["H", 0.1667, 0.1667, 0.332], ["H", 0.3333, 0.5, 0.332], ["H", 0.5, 0.8333, 0.332], ["H", 0.6667, 0.6667, 0.332], ["H", 0.6667, 0.1667, 0.332], ["H", 0.8333, 0.5, 0.332], ["H", 0.0, 0.8333, 0.332], ["H", 1.0, 0.3333, 0.332], ["Ga", 0.0023, 0.5026, 0.9978], ["Ga", 0.1703, 0.8371, 0.0009], ["Ga", 0.0026, 0.0012, 0.0], ["Ga", 0.1674, 0.3317, 0.0003], ["Ga", 0.3319, 0.6629, 0.9992], ["Ga", 0.3332, 0.167, 0.9999], ["Ga", 0.5001, 0.4985, 0.002], ["Ga", 0.6666, 0.8349, 0.0025], ["Ga", 0.4997, 0.005, 0.0009], ["Ga", 0.6711, 0.338, 0.9978], ["Ga", 0.8316, 0.6656, 0.0013], ["Ga", 0.8295, 0.1669, 0.9975], ["N", 0.1692, 0.6681, 0.0127], ["N", 0.3336, 0.003, 0.0144], ["N", 0.1676, 0.1666, 0.0138], ["N", 0.3334, 0.4998, 0.0137], ["N", 0.4971, 0.8336, 0.0129], ["N", 0.5018, 0.3327, 0.0127], ["N", 0.6656, 0.6666, 0.0144], ["N", 0.8354, 0.0029, 0.0127], ["N", 0.6677, 0.1705, 0.0131], ["N", 0.8363, 0.5018, 0.013], ["N", 0.9999, 0.8331, 0.0132], ["N", 0.9996, 0.3332, 0.0115], ["Ga", 0.1667, 0.6664, 0.0533], ["Ga", 0.3334, 0.0006, 0.0542], ["Ga", 0.1671, 0.1667, 0.0539], ["Ga", 0.333, 0.5001, 0.054], ["Ga", 0.4986, 0.8332, 0.0537], ["Ga", 0.5007, 0.3325, 0.0535], ["Ga", 0.6667, 0.6665, 0.0545], ["Ga", 0.8345, 0.0017, 0.0535], ["Ga", 0.6674, 0.1678, 0.0533], ["Ga", 0.8338, 0.4996, 0.0534], ["Ga", 0.0001, 0.8335, 0.0538], ["Ga", 0.9994, 0.3333, 0.0527], ["N", 0.0, 0.5, 0.0671], ["N", 0.1667, 0.8333, 0.0671], ["N", 0.0, 0.0, 0.0671], ["N", 0.1667, 0.3333, 0.0671], ["N", 0.3333, 0.6667, 0.0671], ["N", 0.3333, 0.1667, 0.0671], ["N", 0.5, 0.5, 0.0671], ["N", 0.6667, 0.8333, 0.0671], ["N", 0.5, 0.0, 0.0671], ["N", 0.6667, 0.3333, 0.0671], ["N", 0.8333, 0.6667, 0.0671], ["N", 0.8333, 0.1667, 0.0671], ["Ga", 0.0, 0.5, 0.1077], ["Ga", 0.1667, 0.8333, 0.1077], ["Ga", 0.0, 0.0, 0.1077], ["Ga", 0.1667, 0.3333, 0.1077], ["Ga", 0.3333, 0.6667, 0.1077], ["Ga", 0.3333, 0.1667, 0.1077], ["Ga", 0.5, 0.5, 0.1077], ["Ga", 0.6667, 0.8333, 0.1077], ["Ga", 0.5, 0.0, 0.1077], ["Ga", 0.6667, 0.3333, 0.1077], ["Ga", 0.8333, 0.6667, 0.1077], ["Ga", 0.8333, 0.1667, 0.1077], ["N", 0.1667, 0.6667, 0.121], ["N", 0.3333, 1.0, 0.121], ["N", 0.1667, 0.1667, 0.121], ["N", 0.3333, 0.5, 0.121], ["N", 0.5, 0.8333, 0.121], ["N", 0.5, 0.3333, 0.121], ["N", 0.6667, 0.6667, 0.121], ["N", 0.8333, 1.0, 0.121], ["N", 0.6667, 0.1667, 0.121], ["N", 0.8333, 0.5, 0.121], ["N", 0.0, 0.8333, 0.121], ["N", 1.0, 0.3333, 0.121], ["Ga", 0.1667, 0.6667, 0.1616], ["Ga", 0.3333, 1.0, 0.1616], ["Ga", 0.1667, 0.1667, 0.1616], ["Ga", 0.3333, 0.5, 0.1616], ["Ga", 0.5, 0.8333, 0.1616], ["Ga", 0.5, 0.3333, 0.1616], ["Ga", 0.6667, 0.6667, 0.1616], ["Ga", 0.8333, 1.0, 0.1616], ["Ga", 0.6667, 0.1667, 0.1616], ["Ga", 0.8333, 0.5, 0.1616], ["Ga", 0.0, 0.8333, 0.1616], ["Ga", 1.0, 0.3333, 0.1616], ["N", 0.0, 0.5, 0.1749], ["N", 0.1667, 0.8333, 0.1749], ["N", 0.0, 0.0, 0.1749], ["N", 0.1667, 0.3333, 0.1749], ["N", 0.3333, 0.6667, 0.1749], ["N", 0.3333, 0.1667, 0.1749], ["N", 0.5, 0.5, 0.1749], ["N", 0.6667, 0.8333, 0.1749], ["N", 0.5, 0.0, 0.1749], ["N", 0.6667, 0.3333, 0.1749], ["N", 0.8333, 0.6667, 0.1749], ["N", 0.8333, 0.1667, 0.1749], ["Ga", 0.0, 0.5, 0.2155], ["Ga", 0.1667, 0.8333, 0.2155], ["Ga", 0.0, 0.0, 0.2155], ["Ga", 0.1667, 0.3333, 0.2155], ["Ga", 0.3333, 0.6667, 0.2155], ["Ga", 0.3333, 0.1667, 0.2155], ["Ga", 0.5, 0.5, 0.2155], ["Ga", 0.6667, 0.8333, 0.2155], ["Ga", 0.5, 0.0, 0.2155], ["Ga", 0.6667, 0.3333, 0.2155], ["Ga", 0.8333, 0.6667, 0.2155], ["Ga", 0.8333, 0.1667, 0.2155], ["N", 0.1667, 0.6667, 0.2287], ["N", 0.3333, 1.0, 0.2287], ["N", 0.1667, 0.1667, 0.2287], ["N", 0.3333, 0.5, 0.2287], ["N", 0.5, 0.8333, 0.2287], ["N", 0.5, 0.3333, 0.2287], ["N", 0.6667, 0.6667, 0.2287], ["N", 0.8333, 1.0, 0.2287], ["N", 0.6667, 0.1667, 0.2287], ["N", 0.8333, 0.5, 0.2287], ["N", 0.0, 0.8333, 0.2287], ["N", 1.0, 0.3333, 0.2287], ["H", 0.3333, 1.0, 0.2499], ["H", 0.1667, 0.1667, 0.2499], ["H", 0.3333, 0.5, 0.2499], ["H", 0.5, 0.8333, 0.2499], ["H", 0.6667, 0.6667, 0.2499], ["H", 0.6667, 0.1667, 0.2499], ["H", 0.8333, 0.5, 0.2499], ["H", 0.0, 0.8333, 0.2499], ["H", 1.0, 0.3333, 0.2499], ["O", 0.1961, 0.0348, 0.9176], ["Ti", 0.9182, 0.6081, 0.7659], ["Zn", 0.9461, 0.4274, 0.8823], ["Zn", 0.7673, 0.2834, 0.6938], ["O", 0.1717, 0.8567, 0.619], ["O", 0.8487, 0.1699, 0.6187], ["Ti", 0.7066, 0.2541, 0.757], ["Zn", 0.9997, 0.1476, 0.636], ["O", 0.3016, 0.2591, 0.7869], ["O", 0.7764, 0.7877, 0.9158], ["O", 0.3311, 0.8417, 0.9217], ["O", 0.1109, 0.6858, 0.7648], ["O", 0.1793, 0.4681, 0.7274], ["O", 0.0217, 0.6675, 0.711], ["O", 0.8211, 0.0671, 0.8264], ["Zn", 0.8119, 0.0452, 0.9319], ["Ti", 0.3121, 0.3373, 0.6485], ["O", 0.9434, 0.5672, 0.8596], ["O", 0.256, 0.872, 0.8713], ["Zn", 0.1617, 0.6866, 0.9407], ["O", 0.6078, 0.2443, 0.7859], ["Ti", 0.6151, 0.7823, 0.889], ["Zn", 0.6758, 0.0161, 0.6362], ["O", 0.9444, 0.4254, 0.6773], ["Zn", 0.9379, 0.9366, 0.8964], ["O", 0.2324, 0.4261, 0.6679], ["O", 0.6156, 0.3925, 0.8519], ["O", 0.5864, 0.6253, 0.8694], ["O", 0.4861, 0.0093, 0.9628], ["O", 0.7975, 0.1538, 0.9601], ["O", 0.3572, 0.2799, 0.7267], ["O", 0.0946, 0.1934, 0.7531], ["O", 0.7842, 0.339, 0.9058], ["O", 0.281, 0.3432, 0.9153], ["O", 0.0107, 0.8957, 0.8636], ["Ti", 0.4663, 0.6413, 0.7919], ["O", 0.5934, 0.9246, 0.7001], ["Ti", 0.9772, 0.6192, 0.6763], ["Zn", 0.3011, 0.815, 0.6367], ["Zn", 0.2041, 0.5081, 0.8353], ["O", 0.351, 0.1822, 0.6218], ["Zn", 0.6221, 0.2643, 0.8807], ["Zn", 0.6556, 0.1886, 0.9407], ["Zn", 0.7048, 0.743, 0.7478], ["O", 0.3215, 0.3922, 0.8449], ["Zn", 0.4273, 0.1719, 0.8001], ["O", 0.4683, 0.379, 0.6718], ["O", 0.8539, 0.7113, 0.7468], ["Zn", 0.5166, 0.6771, 0.635], ["Zn", 0.7981, 0.5166, 0.8348], ["O", 0.9985, 0.686, 0.9188], ["Zn", 0.9077, 0.1043, 0.7428], ["O", 0.3411, 0.6658, 0.6218], ["O", 0.6512, 0.82, 0.964], ["O", 0.1731, 0.153, 0.6618], ["Zn", 0.2136, 0.0669, 0.6913], ["O", 0.3126, 0.0483, 0.7696], ["Zn", 0.6311, 0.5711, 0.6901], ["Ti", 0.6666, 0.6881, 0.9447], ["Ti", 0.9461, 0.0117, 0.8419], ["Ti", 0.2072, 0.2258, 0.8193], ["O", 0.1582, 0.6824, 0.6629], ["O", 0.9531, 0.804, 0.6718], ["O", 0.2033, 0.329, 0.9628], ["Ti", 0.5173, 0.4865, 0.845], ["O", 0.565, 0.5729, 0.8119], ["Zn", 0.4983, 0.7772, 0.7298], ["Zn", 0.3682, 0.466, 0.7275], ["Zn", 0.1668, 0.6367, 0.7281], ["O", 0.481, 0.4883, 0.6222], ["Zn", 0.0444, 0.7351, 0.8797], ["Ti", 0.3359, 0.0193, 0.9388], ["Zn", 0.854, 0.4875, 0.9375], ["O", 0.8888, 0.1887, 0.7058], ["O", 0.7637, 0.5178, 0.6753], ["O", 0.0226, 0.005, 0.9618], ["Ti", 0.3557, 0.4897, 0.942], ["O", 0.8434, 0.4306, 0.751], ["Zn", 0.9655, 0.8264, 0.7153], ["O", 0.807, 0.1648, 0.7663], ["Ti", 0.4251, 0.9259, 0.887], ["Zn", 0.1619, 0.5215, 0.6422], ["Zn", 0.4887, 0.8432, 0.9446], ["Zn", 0.5051, 0.1556, 0.642], ["Zn", 0.6835, 0.0244, 0.8528], ["O", 0.9969, 0.112, 0.9159], ["O", 0.6139, 0.2128, 0.7212], ["O", 0.5032, 0.6368, 0.9204], ["O", 0.5491, 0.6257, 0.719], ["Zn", 0.4581, 0.9857, 0.7031], ["O", 0.3902, 0.0787, 0.6802], ["Zn", 0.1649, 0.3887, 0.7673], ["O", 0.8133, 0.6755, 0.9628], ["O", 0.0814, 0.1676, 0.8566], ["O", 0.6894, 0.356, 0.9601], ["O", 0.1709, 0.3123, 0.6195], ["Zn", 0.9989, 0.8221, 0.9455], ["O", 0.6725, 0.8492, 0.619], ["O", 0.3484, 0.823, 0.7285], ["Ti", 0.1564, 0.1575, 0.9375], ["O", 0.3168, 0.1478, 0.833], ["O", 0.7751, 0.919, 0.8693], ["Zn", 0.1718, 0.0152, 0.6336], ["O", 0.8096, 0.6726, 0.6206], ["O", 0.4761, 0.8028, 0.8725], ["O", 0.8467, 0.9961, 0.6611], ["O", 0.6632, 0.7135, 0.6626], ["O", 0.5816, 0.7874, 0.7669], ["O", 0.4847, 0.982, 0.6221], ["O", 0.6293, 0.9348, 0.9146], ["O", 0.1057, 0.3409, 0.8059], ["O", 0.8327, 0.923, 0.7222], ["Zn", 0.1908, 0.3316, 0.8808], ["O", 0.0463, 0.0497, 0.8102], ["Zn", 0.2136, 0.0043, 0.8573], ["Ti", 0.8356, 0.816, 0.6455], ["O", 0.3639, 0.5118, 0.7668], ["O", 0.6632, 0.3322, 0.6207], ["Zn", 0.6586, 0.4874, 0.6394], ["O", 0.3224, 0.1524, 0.9614], ["O", 0.9836, 0.9737, 0.6192], ["O", 0.5055, 0.5097, 0.9628], ["O", 0.0166, 0.5253, 0.9602], ["O", 0.3306, 0.6398, 0.9597], ["O", 0.4804, 0.1095, 0.9129], ["Zn", 0.0715, 0.3696, 0.6952], ["Ti", 0.7806, 0.0038, 0.6949], ["Ti", 0.2364, 0.15, 0.7518], ["O", 0.3447, 0.6519, 0.8138], ["O", 0.1156, 0.4462, 0.8705], ["O", 0.5615, 0.0807, 0.8646], ["Zn", 0.4899, 0.266, 0.701], ["O", 0.9979, 0.4806, 0.6205], ["O", 0.8553, 0.5848, 0.7994], ["Zn", 0.8314, 0.3266, 0.6375], ["Zn", 0.9151, 0.2049, 0.7996], ["Zn", 0.2537, 0.8704, 0.7582], ["O", 0.1811, 0.8552, 0.9626], ["O", 0.6793, 0.1655, 0.6612], ["O", 0.1418, 0.9913, 0.726]]}, "definitions": "The barrier for holes is the channel's valence edge less the insulator's, and that for electrons is the insulator's conduction edge less the channel's. By our own rule, the glass's valence edge passes over one filled level for every 20 anions, which in oxides usually puts it 0.2 to 0.7 eV under the highest, and with nitrogen can put it further. Its conduction edge passes over up to as many empty levels that are spread over fewer than ten atoms.", "run_times": ["r²SCAN and HSE06 on the channel's crystal (4 atoms): 11 s on 16 vCPUs (Intel Xeon).", "melt, quench and vibrations of the glass with PET-MAD, 6 runs (124 atoms): 2,600 to 3,142 s each on 4 vCPUs (AMD EPYC).", "r²SCAN relaxation of the glass in the DFT code, 6 runs (124 atoms): 195 to 1,601 s each on 16 vCPUs (AMD EPYC, Intel Xeon).", "levels of the glass in the DFT code, once with HSE06 and twice with dielectric-dependent PBE0, 6 runs (124 atoms): 443 to 730 s each on 16 vCPUs (AMD EPYC, Intel Xeon).", "melt and quench of the insulator on the channel with PET-MAD, 10 runs (308 atoms): 1,702 to 4,162 s each on 16 vCPUs (AMD EPYC).", "r²SCAN relaxation of the stack in the DFT code, 10 runs (398 atoms): 483 to 1,217 s each on 16 vCPUs (AMD EPYC, Intel Xeon)."]}